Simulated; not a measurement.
{"formula": "Na2Co(SeO4)2", "space_group": "P-1", "property": "magnetic ground state among collinear orders", "method": {"name": "r²SCAN+U (U = 2.3 eV on Co)", "program": "dft", "known_error": "On oxides and halides with a U in our tests, it told rightly whether a magnet has a net moment or is an antiferromagnet in 158 of 184, missed measured ordered moments by 0.3 μB on average, and gave an order to 10 of 11 that really have none. Its competing phases and elements may have used any of our builds. Put on one zero, their energies agreed within 0.13 meV per atom in nine of ten, but about one magnetic run in fifty ended in another state."}, "notes": ["The moments are spins alone, and a site's is that within a sphere whose radius is about 0.4 of its atom's shortest bond.", "A label such as O2 counts that element's sites, in the structure's order.", "In our tests on oxides, the gap in r²SCAN with a U missed measured ones by 0.5 eV on average, and was about as often too wide as too narrow."], "caution": "Some of these results are doubtful; see the notes after them.", "values": {"magnetic_order": "antiferromagnetic", "kind_of_order_is_decided_in_this_method": true, "net_moment_μB_per_formula_unit": 0.0, "site_moments_μB": {"Co": [2.59, -2.59], "O2": [0.03, -0.03]}, "list_of_orders": [{"order": "the ground state's order (spins opposed in all of the Co–Co pairs at 4.84 Å, all at 5.90 Å and none at 6.97 Å)", "energy_meV_per_magnetic_atom": -0.8}, {"order": "spins opposed in all of the Co–Co pairs at 4.84 Å, all at 5.90 Å and all at 6.97 Å", "energy_meV_per_magnetic_atom": -0.8}, {"order": "spins opposed in all of the Co–Co pairs at 4.84 Å, none at 5.90 Å and all at 6.97 Å", "energy_meV_per_magnetic_atom": -0.7}, {"order": "spins opposed in all of the Co–Co pairs at 4.84 Å, none at 5.90 Å and none at 6.97 Å", "energy_meV_per_magnetic_atom": -0.7}, {"order": "parallel spins", "energy_meV_per_magnetic_atom": 0}]}, "structure": {"cell": {"a": 4.841, "b": 5.897, "c": 6.972, "alpha": 70.5, "beta": 79.22, "gamma": 72.76}, "sites": [["Na", "2i", 0.275, 0.26, 0.342], ["Co", "1a", 0, 0, 0], ["Se", "2i", 0.3811, 0.3172, 0.7939], ["O", "2i", 0.2516, 0.6013, 0.6568], ["O", "2i", 0.2036, 0.243, 0.0256], ["O", "2i", 0.2779, 0.7046, 0.1786], ["O", "2i", 0.3416, 0.1074, 0.6984]], "relaxed_in": "r²SCAN+U (U = 2.3 eV on Co)", "starting_structure": "a calculated one from the Open Quantum Materials Database"}, "ground_state": {"method": "r²SCAN+U", "program": "dft", "energy_above_hull_meV_per_atom": 25}, "notes_on_the_results": {"notes": ["By their coarse meshes of k-points, the list's energies can be several meV off.", "The lowest orders that were compared lie within 1 meV per magnetic atom of each other, so in this method the crystal would order only below about 10 K, if at all, unless other pairs of spins couple more strongly.", "Spins are opposed in all of the Co–Co pairs at 4.84 Å and in all at 5.90 Å. The spins form alternating (110) layers, 4.0 Å apart.", "This is the lowest state found from nine collinear starts. The list's distances and energies, per Co, are from rougher runs with fewer k-points, on the structure relaxed from parallel spins. With the full k-points, and relaxed only where that promised a gain, this state lies 0.8 meV per Co below parallel spins. Relaxing this order promised next to no gain, so its structure is the one to which the parallel start relaxed. The list leaves out further states, from −0.1 up.", "The electrons with a U may settle in several states, and this is the lowest that a search found in this cell."]}}